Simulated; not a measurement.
{"formula": "CoNi2Al3", "space_group": "P4/mmm", "property": "optical response and colour of a metal", "method": {"name": "r²SCAN", "program": "dft", "known_error": "In our tests on 21 metals, its reflectance near 633 nm missed the measured one by 4 percentage points in the median, but by 19 to 28 in copper, TiN and AuAl₂, and in an earlier test by 38 in VN."}, "notes": ["The spectrum is that of independent particles, without local fields or spin–orbit coupling. The free electrons' damping isn't calculated, but taken as 0.1 eV. The transitions between bands are smeared by 0.1 eV, and their lifetimes, which would smooth peaks and dips, are left out.", "A reflectance is a flat surface's at normal incidence, and the colour is that of its mirror reflection in daylight. They and ε are means over polarisations. The film is free-standing and has that mean ε, and the sunlight is AM1.5G. The sphere is far smaller than the wavelength, and a value for a range is a mean over photon energy. The dip is the lowest clear local minimum from 390 to 750 nm, and its place is only rough.", "These are the figures of the magnetic order that is given, and can change much with that order. The plasma energy and colour can be far off if the moments are false.", "The lowest plasmon is taken as the first energy at which ε₁ rises through zero with an ε₂ under 2, or under 5 if that zero is sharp. The strongest peak of energy loss can lie far higher. Over 8 eV ε₁ often grazes zero, so the plasmon can be many eV wide, and another zero could have counted. Its energy hasn't been tested against measurement.", "The remaining notes are on the crystal's structure and ground state.", "r²SCAN puts the magnetic metals Cr, Fe and Co too low in energy beside many of their compounds, so one that has been made can seem unstable, most of all where that element is among its competing phases.", "r²SCAN can give a metal moments that are too large, or that the real one lacks, and can choose the wrong order."], "values": {"unscreened_plasma_energy_of_free_electrons_eV": 6.18, "least_unscreened_plasma_energy_over_polarisations_eV": 5.26, "polarisation_of_plasmon_and_onset": "across c", "lowest_plasmon_eV": 18.35, "interband_onset_eV": null, "reflectance_percent": {"450 nm": 42, "550 nm": 37, "633 nm": 40, "650 nm": 42}, "permittivity_at_633_nm": {"ε1": 0.08, "ε2": 8.7}, "dip_in_reflectance": {"wavelength_nm": 550, "reflectance_percent": 37}, "interband_ε2": {"0.5 eV": 18, "0.75 eV": 10, "1 eV": 8.7, "1.25 eV": 9.8, "1.5 eV": 9.8, "2 eV": 8.4, "3 eV": 11, "5 eV": 9.3}, "colour_CIELAB": {"L*": 68, "a*": 3, "b*": -4, "C*": 5}, "sunlight_absorbed_by_an_opaque_piece_percent": 42, "daylight_through_a_10_nm_film_percent": 42, "width_of_hyperbolic_range_eV": 0.0, "absorption_of_a_small_sphere_in_water_um2_per_um3": {"400 to 700 nm": 20, "700 to 1350 nm": 9.2}, "mean_interband_ε2_from_800_to_2500_nm": 10}, "structure": {"cell": {"a": 2.881, "c": 8.431}, "sites": [["Co", "1a", 0, 0, 0], ["Ni", "2g", 0, 0, 0.3345], ["Al", "1d", 0.5, 0.5, 0.5], ["Al", "2h", 0.5, 0.5, 0.1632]], "relaxed_in": "r²SCAN", "starting_structure": "a calculated one from the Alexandria database"}, "ground_state": {"method": "r²SCAN", "program": "dft", "energy_above_hull_meV_per_atom": 7, "magnetic_order": "ferromagnetic"}, "notes_on_the_results": {"notes": ["The free electrons' plasma energy is 6.18 eV (6.6 across c and 5.3 along c). The plasmon is given for light polarised across c, where the crystal conducts best. That polarisation's ε₁ first rises through zero at 1.98 eV, but with an ε₂ of 8.0 that is too damped to count as a plasmon. The lowest zero that is sharp, or has little loss, is the plasmon at 18.35 eV.", "Up to 8 eV, the mean ε₂ of the transitions between bands has local peaks of 12 at 2.8 eV and 13 at 4.6 eV. For light polarised across c, the ε₂ of the transitions between bands is already over 1 at 0.3 eV, the lowest energy that is looked at, so no onset is given. A clear window, in which it stays under 1 just above the plasmon, is looked for only where the plasmon lies under 5 eV.", "At 633 nm, by axis, ε is −0.24 + 7.8i across c and 0.73 + 10i along c. Depending on the polarisation, it reflects 39% across c and 42% along c, a contrast of 3 points.", "Between 0.5 and 5 eV, a small sphere of it in water absorbs with its most prominent peak at 3.48 eV, where its cross-section for each volume is 39 μm² per μm³ and ε is 0.43 + 7.2i for the polarisation that absorbs most. By 5 eV that cross-section has risen further, to 47. The sphere's plasmon needs ε₁ near −3.5 and a small ε₂.", "From 3.10 eV to 3.42 eV, ε₁ is negative for one polarisation and positive for another, and that is the widest of several such stretches. But to count as hyperbolic it has to be larger in size than ε₂ in both, and no such range is 0.05 eV wide. Within that stretch it comes nearest at 3.22 eV, where ε is −0.77 + 9.8i across c and 0.85 + 11i along c."]}, "run_times": {"this_property": ["r²SCAN single point with independent-particle optics (6 atoms, 1,152 k-points, 72 bands, k·p interpolation between the k-points, spin-polarised): 98 s on 4 vCPUs (AMD EPYC)."]}}